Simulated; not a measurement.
{"formula": "Sc4Ir2Pt", "space_group": "R-3m", "property": "Mössbauer parameters", "of": {"nucleus": "193Ir"}, "method": {"name": "r²SCAN", "program": "dft", "known_error": "These runs use's own PAW data, which differ from the ground state's."}, "notes": ["Spin–orbit coupling is left out, which can move the gradients at and beside Ir and Pt. In our tests it moved some heavy elements' by next to nothing, and Bi's in Bi₂Se₃ by over half."], "structure": {"cell": {"a": 4.537, "c": 22.143}, "sites": [["Sc", "6c", 0, 0, 0.1281], ["Sc", "6c", 0, 0, 0.3795], ["Ir", "6c", 0, 0, 0.2513], ["Pt", "3a", 0, 0, 0]], "relaxed_in": "r²SCAN", "starting_structure": "a calculated one from the Alexandria database"}, "values": {"sites": {"Ir": {"isomer_shift_mm_per_s": 2.35, "quadrupole_splitting_mm_per_s": -0.3, "Vzz_1e21_V_per_m2": -1.94, "asymmetry": 0, "Vzz_axis": "along c (towards a neighbouring Sc)"}}}, "ground_state": {"method": "r²SCAN", "program": "dft", "energy_above_hull_meV_per_atom": 8, "magnetic_order": "none"}, "notes_on_the_results": {"notes": ["The parameters are for atoms at rest. Velocities are for the γ ray of 73 keV. The splitting has the sign of eQVzz, for the ground level's tabulated quadrupole moment Q of +751 mb (Stone, IAEA, INDC(NDS)-0833, 2021).", "At Ir, a coarser mesh of k-points changes the quadrupole splitting by 0.04 mm/s.", "By Löwdin's projections in the DFT code, Ir's d orbitals hold 8.20 electrons, and dxy + dx²−y² − (dxz + dyz)/2 − dz² is +0.01, with z along the axis of Vzz. These counts move charge from anions to cations, so they compare only between sites with like neighbours, and to about 0.03 electron. A positive imbalance makes Vzz more positive, but uneven p orbitals, which aren't counted, often outweigh it.", "The isomer shift is against Ir metal, from the density at the nucleus by a straight line that is fitted to the measured shifts of 7 sites. So few sites make the known error itself unsure, and five of them are complex ions, which we calculated in salts of our own choice."]}, "run_times": {"this_property": ["r²SCAN single point with electric field gradients (7 atoms, 2,916 k-points): 1.8 min on 4 vCPUs (Intel Xeon).", "r²SCAN single point with electric field gradients on a coarser k-mesh as a check (7 atoms, 1,372 k-points): 53 s on 4 vCPUs (Intel Xeon).", "r²SCAN single point (7 atoms, 864 k-points): 16 s on 4 vCPUs (AMD EPYC).", "Together these used 12 vCPU-minutes."]}}